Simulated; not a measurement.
{"formula": "SrPtAs", "space_group": "I4_1md", "property": "electric field gradients and quadrupole couplings", "method": {"name": "r²SCAN", "program": "dft", "known_error": "In our tests on 74 crystals, 83 quadrupole couplings of various elements lay typically 10% from the measured ones, and within 25% four times in five, though small ones can be far off."}, "notes": ["The gradients are for atoms at rest. Vzz is the tensor's principal value of largest size. A coupling is the size of eQVzz/h, for the isotope's tabulated quadrupole moment Q (Stone, IAEA, INDC(NDS)-0833, 2021).", "Spin–orbit coupling is left out, which can move the gradients at and beside Pt. In our tests it moved some heavy elements' by next to nothing, and Bi's in Bi₂Se₃ by over half."], "caution": "Some of these results are doubtful; see the notes after them.", "values": {"sites": {"Sr": {"Vzz_1e21_V_per_m2": 0.47, "asymmetry": 0.01, "isotope": "87Sr", "quadrupole_coupling_size_MHz": 3.45, "highest_NQR_line_MHz": 0.575}, "Pt": {"Vzz_1e21_V_per_m2": null}, "As": {"Vzz_1e21_V_per_m2": -7.28, "asymmetry": 0.3, "Vzz_axis": "at right angles to c", "isotope": "75As", "quadrupole_coupling_size_MHz": 54.7, "highest_NQR_line_MHz": 27.8}}}, "structure": {"cell": {"a": 4.316, "c": 14.939}, "sites": [["Sr", "4a", 0, 0, 0], ["Pt", "4a", 0, 0, 0.4157], ["As", "4a", 0, 0, 0.5818]], "relaxed_in": "r²SCAN", "starting_structure": "a calculated one from the Alexandria database"}, "ground_state": {"method": "r²SCAN", "program": "dft", "energy_above_hull_meV_per_atom": 0, "magnetic_order": "none"}, "notes_on_the_results": {"notes": ["In 10²¹ V/m², Vzz comes out as +31.7 (asymmetry 0.12) at Pt. That isn't given as a value, since it's what is left of large parts that cancel, on which our codes have disagreed.", "By Löwdin's projections, As's p orbital along the axis of Vzz holds 1.34 electrons, and the two across it 1.20 each on average. These counts move charge from anions to cations, so they compare only between sites with like neighbours, and to about 0.03 electron. In our tests an imbalance of under 0.2 electron followed the gradient poorly.", "At Sr, a coarser mesh of k-points may change the gradient by up to a quarter, or by 0.04 × 10²¹ V/m² where it is small."]}, "run_times": {"this_property": ["r²SCAN single point with electric field gradients (6 atoms, 3,087 k-points): 17 s on 16 vCPUs (AMD EPYC).", "r²SCAN single point with electric field gradients (6 atoms, 1,728 k-points): 36 s on 4 vCPUs (AMD EPYC).", "r²SCAN single point (6 atoms, 800 k-points): 24 s on 4 vCPUs (AMD EPYC).", "Together these used 8.5 vCPU-minutes."]}}